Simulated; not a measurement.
{"formula": "La3SnO", "space_group": "C2/m", "property": "optical response and colour of a metal", "method": {"name": "r²SCAN+rVV10", "program": "dft", "known_error": "In our tests on 21 metals, its reflectance near 633 nm missed the measured one by 4 percentage points in the median, but by 19 to 28 in copper, TiN and AuAl₂, and in an earlier test by 38 in VN."}, "notes": ["The spectrum is that of independent particles, without local fields or spin–orbit coupling. The free electrons' damping isn't calculated, but taken as 0.1 eV. The transitions between bands are smeared by 0.1 eV, and their lifetimes, which would smooth peaks and dips, are left out.", "A reflectance is a flat surface's at normal incidence, and the colour is that of its mirror reflection in daylight. They and ε are means over polarisations. The film is free-standing and has that mean ε, and the sunlight is AM1.5G. The sphere is far smaller than the wavelength, and a value for a range is a mean over photon energy.", "r²SCAN+rVV10 misplaces the f levels of La, so the transitions from or to them are unreliable.", "The lowest plasmon is taken as the first energy at which ε₁ rises through zero with an ε₂ under 2, or under 5 if that zero is sharp. The strongest peak of energy loss can lie far higher. Over 8 eV ε₁ often grazes zero, so the plasmon can be many eV wide, and another zero could have counted. Its energy hasn't been tested against measurement."], "values": {"unscreened_plasma_energy_of_free_electrons_eV": 1.74, "least_unscreened_plasma_energy_over_polarisations_eV": 1.21, "polarisation_of_plasmon_and_onset": "in the direction in which the crystal conducts best", "lowest_plasmon_eV": 9.03, "interband_onset_eV": null, "reflectance_percent": {"450 nm": 42, "550 nm": 43, "633 nm": 46, "650 nm": 46}, "permittivity_at_633_nm": {"ε1": 0.91, "ε2": 13}, "interband_ε2": {"0.5 eV": 48, "0.75 eV": 32, "1 eV": 21, "1.25 eV": 19, "1.5 eV": 15, "2 eV": 12, "3 eV": 9.1, "5 eV": 5.7}, "colour_CIELAB": {"L*": 72, "a*": 2, "b*": 2, "C*": 2}, "sunlight_absorbed_by_an_opaque_piece_percent": 51, "daylight_through_a_10_nm_film_percent": 36, "width_of_hyperbolic_range_eV": 0.0, "absorption_of_a_small_sphere_in_water_um2_per_um3": {"400 to 700 nm": 21, "700 to 1350 nm": 7.4}, "mean_interband_ε2_from_800_to_2500_nm": 25}, "structure": {"cell": {"a": 14.555, "b": 4.82, "c": 8.931, "beta": 111.72}, "sites": [["La", "2a", 0, 0, 0], ["La", "2c", 0, 0, 0.5], ["La", "4i", 0.2512, 0, 0.3584], ["La", "4i", 0.3341, 0, 0.0052], ["Sn", "4i", 0.4391, 0, 0.7129], ["O", "4i", 0.1849, 0, 0.0738]], "relaxed_in": "r²SCAN+rVV10", "starting_structure": "a calculated one from the Alexandria database"}, "ground_state": {"method": "r²SCAN+rVV10", "program": "dft", "energy_above_hull_meV_per_atom": 93, "magnetic_order": "none"}, "notes_on_the_results": {"notes": ["The free electrons' plasma energy is 1.74 eV (2.0 at 20° from a, 1.9 along b and 1.2 at 41° from c). The plasmon is given for light polarised in the direction in which the crystal conducts best. That polarisation's ε₁ first rises through zero at 1.65 eV, but with an ε₂ of 12 that is too damped to count as a plasmon. The lowest zero that is sharp, or has little loss, is the plasmon at 9.03 eV.", "Up to 8 eV, the mean ε₂ of the transitions between bands has a local peak of 6.7 at 5.5 eV. For light polarised in the direction in which the crystal conducts best, the ε₂ of the transitions between bands is already over 1 at 0.3 eV, the lowest energy that is looked at, so no onset is given. A clear window, in which it stays under 1 just above the plasmon, is looked for only where the plasmon lies under 5 eV.", "At 633 nm, by axis, ε is −1.1 + 12i at 11° from a, −0.93 + 13i along b and 4.8 + 13i at 11° from c. Depending on the polarisation, the reflectance runs from 42 to 48%, a contrast of 7 points by the unrounded values.", "The absorption of a small sphere of it in water has no strong, clear peak between 0.5 and 5 eV, but rises to 55 μm² per μm³ by 5 eV. The sphere's plasmon needs ε₁ near −3.5 and a small ε₂.", "From 0.3 eV, the lowest energy that is looked at, to 2.29 eV, ε₁ is negative for one polarisation and positive for another, and that is the widest of several such stretches. But to count as hyperbolic it has to be larger in size than ε₂ in both, and no such range is 0.05 eV wide. Within that stretch it comes nearest at 0.87 eV, where ε is −12 + 30i at 16° from a and 7.9 + 19i at 38° from c.", "The remaining notes are on the crystal's structure and ground state.", "The crystal lies 93 meV per atom above another structure of this formula, one from Alexandria in space group Pm-3m."]}, "run_times": {"this_property": ["r²SCAN+rVV10 single point with independent-particle optics (10 atoms, 225 k-points, 205 bands, k·p interpolation between the k-points): 3.0 min on 16 vCPUs (Intel Xeon)."]}}